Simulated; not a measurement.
{"series": "Core levels after adsorption of the hydrides of C, N, O and F on amorphous HfO₂ with 6.7 F per nm²", "what_changes": "the element", "about": "These values are gathered from the members' own records, and the series may have further members that aren't given here. A pair of members is compared in the methods that have both. The methods disagree on it if two put it in opposite orders, each by more than any stated margin, and it's otherwise too close to tell if one is within that margin. Signs are counted likewise. A percentage is null where the mean size is within the margin. Agreement between methods doesn't show that they're right.", "quantities": [{"quantity": "shift of the named atom's line from the free molecule's, in eV", "methods_and_checks": ["Plane-wave PAW DFT in VASP 6.6.1, as the difference of total energies with and without a core hole, corrected on a surface for the hole's periodic images. Each functional takes the same structure, which r²SCAN+rVV10 in our DFT code relaxed, mostly from a learned potential's proposal. Each element's binding energies are tied to one measured line, so the functionals' agreement on their size shows little, and it's their changes between members that test them. The runs have a frozen core, and on our test molecules r²SCAN's 2p shifts of Al, Si, P and S were on average 6 to 7% larger than all-electron PySCF's, by up to 0.6 eV, and some metals' were off by as large a share or more. A small shift whose initial- and final-state parts nearly cancel can be off by a larger one. A member with unlike atoms of an element gives the sort that its note names. Unless the quantity names an element, that atom can be of another element from one member to the next, as the one that binds comes first. Outside metals each face has its own zero, its vacuum level, so a change of binding energy between faces includes that of their potentials, and spectra wouldn't show it as it stands. Members can differ in their site and coverage, and their own records have the known errors."], "members": [{"member": "NH3", "note": "1s of N in NH3, bonded to 3 H, and to Hf of the surface; counted from free NH3's N bonded to 3 H; its sort is unchecked against measurements", "r²SCAN": 0.87, "HSE06": 0.94, "PBEsol": 0.78}, {"member": "H2O", "note": "1s of O in H2O, bonded to 2 H, and to Hf of the surface; counted from free H2O's O bonded to 2 H; its sort is unchecked against measurements", "r²SCAN": 0.19, "HSE06": 0.22, "PBEsol": 0.07}, {"member": "HF", "note": "1s of F in HF, bonded to H, and to Hf of the surface; counted from free HF's F bonded to H; its sort is unchecked against measurements", "r²SCAN": -1.4, "HSE06": -1.42, "PBEsol": -1.53}], "agreement": {"margin": 0.1, "all methods": {"on_each_member's_sign": {"agree": 2, "disagree": 0, "too_close_to_tell": 1}, "on_each_pair's_order": {"agree": 3, "disagree": 0}}, "HSE06 against r²SCAN": {"on_each_member's_sign": {"agree": 3, "disagree": 0}, "on_each_pair's_order": {"agree": 3, "disagree": 0}, "mean_difference": 0.0267, "mean_absolute_difference_as_percent_of_the_mean_size": 4.9, "mean_absolute_difference_in_changes_between_members_as_percent_of_their_mean_size": 4.0}, "PBEsol against r²SCAN": {"on_each_member's_sign": {"agree": 2, "disagree": 0, "too_close_to_tell": 1}, "on_each_pair's_order": {"agree": 3, "disagree": 0}, "mean_difference": -0.113, "mean_absolute_difference_as_percent_of_the_mean_size": 13.8, "mean_absolute_difference_in_changes_between_members_as_percent_of_their_mean_size": 1.8}}}, {"quantity": "shift from the substrate's own line, of a surface atom that the species has changed, in eV", "methods_and_checks": ["Plane-wave PAW DFT in VASP 6.6.1, as the difference of total energies with and without a core hole, corrected on a surface for the hole's periodic images. Each functional takes the same structure, which r²SCAN+rVV10 in our DFT code relaxed, mostly from a learned potential's proposal. Each element's binding energies are tied to one measured line, so the functionals' agreement on their size shows little, and it's their changes between members that test them. The runs have a frozen core, and on our test molecules r²SCAN's 2p shifts of Al, Si, P and S were on average 6 to 7% larger than all-electron PySCF's, by up to 0.6 eV, and some metals' were off by as large a share or more. A small shift whose initial- and final-state parts nearly cancel can be off by a larger one. A member with unlike atoms of an element gives the sort that its note names. Unless the quantity names an element, that atom can be of another element from one member to the next, as the one that binds comes first. Outside metals each face has its own zero, its vacuum level, so a change of binding energy between faces includes that of their potentials, and spectra wouldn't show it as it stands. Members can differ in their site and coverage, and their own records have the known errors."], "members": [{"member": "NH3", "note": "4f7/2 of surface Hf bonded to 3 O and 3 F, and to N of the species; its sort is unchecked against measurements", "r²SCAN": 0.62, "HSE06": 0.64, "PBEsol": 0.58}, {"member": "H2O", "note": "4f7/2 of surface Hf bonded to 3 O and 3 F, and to O of the species; its sort is unchecked against measurements", "r²SCAN": 0.72, "HSE06": 0.75, "PBEsol": 0.67}, {"member": "HF", "note": "4f7/2 of surface Hf bonded to 3 O and 3 F, and to F of the species; its sort is unchecked against measurements", "r²SCAN": 0.82, "HSE06": 0.85, "PBEsol": 0.76}], "agreement": {"margin": 0.1, "all methods": {"on_each_member's_sign": {"agree": 3, "disagree": 0}, "on_each_pair's_order": {"agree": 1, "disagree": 0, "too_close_to_tell": 2}}, "HSE06 against r²SCAN": {"on_each_member's_sign": {"agree": 3, "disagree": 0}, "on_each_pair's_order": {"agree": 1, "disagree": 0, "too_close_to_tell": 2}, "mean_difference": 0.0267, "mean_absolute_difference_as_percent_of_the_mean_size": 3.7, "mean_absolute_difference_in_changes_between_members_as_percent_of_their_mean_size": 5.0}, "PBEsol against r²SCAN": {"on_each_member's_sign": {"agree": 3, "disagree": 0}, "on_each_pair's_order": {"agree": 1, "disagree": 0, "too_close_to_tell": 2}, "mean_difference": -0.05, "mean_absolute_difference_as_percent_of_the_mean_size": 6.9, "mean_absolute_difference_in_changes_between_members_as_percent_of_their_mean_size": 10.0}}}]}